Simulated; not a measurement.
{"step": "Ir(EtCp)(chd)* → Ir(cyclo[CH2CHCHCHCHCH])(EtCp)* + H*", "covered_by": "O*, 12 in the cell, or 7.4 a nm²", "abbreviations": {"EtCp": "ethylcyclopentadienyl, C7H9", "chd": "1,3-cyclohexadiene, C6H8"}, "face": "Ir(111)", "about": "Part of a network of reactions for the thermal atomic layer deposition of Ir on itself. The slab was cut from the crystal at rev-vdW-DF2's lattice (a = 3.859 Å), and is 11.1 Å thick, with its lowest 67% of atoms held. In rev-vdW-DF2's tests of this slab with Cl, CO and an adatom, a finer k-mesh than the energies' moved an energy of adsorption by up to 0.02 eV (1.0%), a wider cell (where the site was the same) by 0.05 eV (2.3%), and more held layers by 0.06 eV (2.9%), where the percentages are of those energies' mean size.", "method": "Plane-wave PAW DFT in our DFT code. rev-vdW-DF2 made the structures and vibrations, from starts that learned potentials proposed, and r²SCAN+rVV10, optB88-vdW and RPBE are single points on those structures. optB88-vdW is close kin to rev-vdW-DF2, so their agreement shows little. RPBE has no dispersion, so it binds large fragments too weakly, to the slab and to each other. A star marks what is adsorbed. Energies are electronic, with no zero-point energy unless they say so. PET-MAD ran with D3 dispersion. The slab is Ir150, with its lowest 100 atoms held, in a cell of 1.61 nm² by 32.5 Å, with a dipole correction. Its k-mesh is 2×2 shifted for structures and 3×3 shifted for energies, which are extrapolated from a Gaussian smearing of 0.2 eV. Each energy had a search for lower electronic states. rev-vdW-DF2's also tested for a magnet, and the other methods have spin only where it found one. In a bond or a structure the slab's atoms are marked (s) and the layer's (l), and z is from the slab's highest atom under the layer alone. Atoms count as bonded within 1.22 times the sum of their covalent radii plus 0.1 Å, and hollows of different stacking aren't told apart. Wavenumbers are with the slab held still, so by the reduced mass the stretch of a bond to one of its atoms is too low, by up to about half where that atom is much the lighter. The layer is held still too, so the stretch of a heavy atom's bond to one of its light atoms can be several times too low. The layer's copies are spectators, and whatever the equation names is added to them. Every structure has that same count, which stay whole on the slab but are arranged anew, and its energy is taken against the layer alone, as its own search arranged it, which needn't be the lowest way. What is added can squeeze the spectators into the rest of a small cell, which can cost more than on a wide face at this coverage. Only a metal atom that is added, bare or in a complex, may bond to spectators, and not if one of its ligands is their like. Any other bond to one counts as another species, and so as another step. Whether such a layer would form, or last at a process's temperature, isn't tested here. Each reactant and product is at its lowest found, in a cell of its own with the whole layer. But Ir(EtCp)(chd)* was sought by landing the free molecule, so a lower form may lie behind a barrier. A path may pass through such a form, and the values still count from the given one.", "the_layer_alone_in_rev-vdW-DF2": {"copies_by_their_bonds": {"O to 3 Ir": 12}}, "search": "The learned potential PET-MAD began 18 scans and 40 guesses with the bonds half made, tried tops in 64 further arrangements of the spectators, and refined the lowest. DFT tried 2 of its lowest paths, and a lower one may exist. Moves between sites, of the spectators too, are taken to be faster than the step.", "known_errors": ["Against 15 barriers of small molecules on Ru, Rh, Ir and NiAl, derived from measurements (three are those of functionals that match molecular beams, one of them RPBE), the mean absolute error was 0.41 eV (46% of the mean size) in rev-vdW-DF2, 0.50 (55%) in r²SCAN+rVV10, 0.35 (39%) in optB88-vdW and 0.16 (18%) in RPBE. On average rev-vdW-DF2 put the 7 from the gas 0.56 eV (77%) too low, the 5 splittings on the surface 0.29 eV (31%) too low and the 3 recombinations 0.28 eV (22%) too high. In rev-vdW-DF2, 29 differences between them of over 0.2 eV (0.87 on average) were 58% off, and 86% had the right sign. So rev-vdW-DF2 missed our pass mark (0.2 eV and 25%, with differences under 50% off and 85% right in sign). RPBE met it. Trends between faces are barely tested. No measured case had a halogen, a precursor or a large ligand, or was on Mo or a silicide.", "In all 26 whole reactions that were checked against tabulated enthalpies (of metal halides, carbonyls and RuO₄), all four methods put the way from the gaseous precursor to the film too far uphill, by a mean 1.6 to 1.9 eV a molecule (47% to 57% of the mean size). Their spread doesn't show this error, and how it's shared among the steps is unknown.", "That check is of clean faces. Among spectators only two values were checked, water's binding among O on Ru and CO's barrier to burning among O on Rh (with 0.44 of a layer, against the measured 0.5), and the mean absolute error was 0.18 eV (20% of the mean size) in rev-vdW-DF2, 0.33 (37%) in r²SCAN+rVV10, 0.18 (21%) in optB88-vdW and 0.27 (30%) in RPBE. These are too few for a pass.", "A lower arrangement may exist. A fragment that is no step's reactant has seldom had such a start.", "Of 161 random states and tops on covered faces, a search twice as long from another seed found one lower by over 0.1 eV for 29 (18%), by 1.12 eV at most, and only a higher one for 25. It found one for 1 of the 2 that had none.", "In 14 random cases with no spin in the narrower cells, VASP's r²SCAN+rVV10 gave the saddles' heights over their two ends within 0.008 eV of this program's on average (1.0% of their mean size), and 0.04 eV at worst."], "outcome": "The top is a saddle that was converged on DFT's forces, with a negative curvature along its mode. DFT relaxations from its two sides gave the structures before and after it. Those could stop at 0.05 eV/Å, so either may be a shelf and no true minimum.", "top_above_the_reactants_eV": {"covered": {"rev-vdW-DF2": 0.49, "r²SCAN+rVV10": 0.39, "optB88-vdW": 0.58, "RPBE": 0.7, "range": "0.31 eV, 57% of their mean size (0.19 eV without RPBE)"}, "clean": {"rev-vdW-DF2": 0.52, "r²SCAN+rVV10": 0.67, "optB88-vdW": 0.51, "RPBE": 0.06}}, "top_above_the_free_molecule_eV": {"covered": {"rev-vdW-DF2": -0.7, "r²SCAN+rVV10": -1.02, "optB88-vdW": -0.88, "RPBE": 0.86, "range": "1.88 eV, 217% of their mean size (0.32 eV without RPBE)", "signs": "differ, but only by RPBE's"}, "clean": {"rev-vdW-DF2": -0.77, "r²SCAN+rVV10": -1.04, "optB88-vdW": -0.88, "RPBE": 0.61}}, "rise_of_the_top_from_the_clean_face_eV": {"rev-vdW-DF2": 0.07, "r²SCAN+rVV10": 0.02, "optB88-vdW": 0.0, "RPBE": 0.25, "range": "0.25 eV, of values near zero (0.07 eV without RPBE)", "signs": "too near zero to tell"}, "rates": {"about": "By transition-state theory, at kT/h over the highest in free energy of the top and the two sides, with no tunnelling, diffusion or count of equivalent paths. Where two fragments meet, a constant is per site, and is to be multiplied by both coverages. The adsorbate's atoms vibrate harmonically on a rigid slab, with imaginary modes and those under 50 cm⁻¹ raised to that, which understates the entropy of what is loosely bound. They leave out the layer's own vibrations and the entropy of its arrangements. The products apart have no energy here, so no rise to them is counted.", "°C": [200, 300, 400], "forward": {"rev-vdW-DF2_zero_point_change_to_the_top_eV": -0.13, "rev-vdW-DF2_prefactor_over_the_top_at_300_°C_per_s": "2.0e+12", "log10_rate_constant_per_s": {"rev-vdW-DF2": [8.4, 9.1, 9.6], "r²SCAN+rVV10": [9.5, 10.0, 10.4], "optB88-vdW": [7.5, 8.3, 9.0], "RPBE": [6.2, 7.3, 8.0], "range": [3.3, 2.7, 2.4], "range_without_RPBE": [2.0, 1.7, 1.4]}}, "from_the_gas": {"about": "Of an ideal gas that is trapped at every collision, and then either leaves or takes this step, on 15 sites a nm². It assumes a free way to where the path begins, which may be a ready hole in the layer, so the real chance may be orders of magnitude lower.", "collisions_per_site_and_s_at_10_Pa": [4200.0, 3800.0, 3500.0], "log10_chance_per_collision_if_the_way_in_is_free": {"rev-vdW-DF2": [0.0, 0.0, -0.1], "r²SCAN+rVV10": [0.0, 0.0, 0.0], "optB88-vdW": [0.0, 0.0, 0.0], "RPBE": [-13.8, -12.2, -11.0], "range": [13.8, 12.2, 11.0], "range_without_RPBE": [0.0, 0.0, 0.1]}}}, "in_rev-vdW-DF2": {"apart": {"Ir(EtCp)(chd)*": "no bond to the slab"}, "along_the_path": {"before": {"eV_against_the_top_on_the_structures_mesh": -0.43, "parting_C27–H28_Å": 1.11, "bonded": "no bond to the slab"}, "top": {"eV_against_the_top_on_the_structures_mesh": 0.0, "parting_C27–H28_Å": 1.48, "bonded": "H to 1 Ir"}, "after": {"eV_against_the_top_on_the_structures_mesh": -0.67, "parting_C27–H28_Å": 3.21, "bonded": "H to 1 Ir"}}, "at_the_top": {"bonds_to_the_slab_Å": {"H28–Ir(s)": [1.72]}, "own_bonds_Å": {"C2–C6": 1.53, "Ir1–C9": 2.22, "C6–C9": 1.5, "Ir1–C10": 2.21, "C9–C10": 1.44, "Ir1–C12": 2.23, "C10–C12": 1.43, "Ir1–C14": 2.21, "C12–C14": 1.43, "Ir1–C16": 2.19, "C9–C16": 1.44, "C14–C16": 1.44, "Ir1–C18": 2.18, "Ir1–C20": 2.16, "C18–C20": 1.43, "Ir1–C22": 2.21, "C20–C22": 1.44, "C22–C24": 1.51, "C24–C27": 1.52, "Ir1–C30": 2.14, "C18–C30": 1.44, "C27–C30": 1.44}, "bader_charge_e": 0.72, "bader_charges_e": {"Ir1": 0.56, "C2": 0.03, "C6": 0.08, "C9": -0.07, "C10": -0.1, "C12": -0.08, "C14": -0.08, "C16": -0.11, "C18": -0.07, "C20": -0.09, "C22": -0.08, "C24": 0.08, "C27": -0.04, "C30": -0.11}, "work_function_eV": {"the_layer_alone": 6.26, "with_it": 4.08}, "wavenumbers_cm-1": "630i 19 25 28 41 52 66 73 92 125 148 156 221 232 252 317 332 338 371 381 402 428 488 537 556 572 586 610 621 762 790 817 821 831 841 859 874 881 887 891 911 917 930 949 968 1002 1011 1021 1032 1043 1052 1059 1064 1074 1108 1114 1174 1188 1220 1247 1276 1280 1295 1311 1338 1356 1358 1371 1381 1398 1410 1420 1434 1442 1448 1455 1467 2883 2904 2913 2953 2955 3010 3020 3029 3058 3067 3091 3106 3119 3131 3134 3150", "to_the_nearest_spectators_Å": ["H28–O(l) 2.36", "H11–O(l) 2.37", "H3–O(l) 2.54"], "structure_Å": "Ir1 0.00 0.00 4.76; C2 -1.73 -3.53 4.18; H3 -2.12 -2.68 3.61; H4 -2.55 -4.24 4.33; H5 -0.97 -4.02 3.56; C6 -1.15 -3.08 5.53; H7 -1.94 -2.64 6.16; H8 -0.78 -3.97 6.08; C9 -0.01 -2.12 5.44; C10 0.92 -1.96 4.35; H11 0.84 -2.43 3.37; C12 1.97 -1.06 4.75; H13 2.80 -0.74 4.12; C14 1.67 -0.61 6.08; H15 2.26 0.09 6.66; C16 0.46 -1.25 6.50; H17 -0.02 -1.14 7.47; C18 0.09 1.90 3.69; H19 1.03 2.39 3.44; C20 -0.57 2.08 4.95; H21 -0.11 2.70 5.73; C22 -1.75 1.29 5.17; H23 -2.16 1.26 6.18; C24 -2.69 1.07 4.01; H25 -3.14 2.01 3.64; H26 -3.51 0.40 4.28; C27 -1.81 0.42 2.95; H28 -2.36 0.94 1.68; H29 -2.02 -0.62 2.66; C30 -0.45 0.86 2.85; H31 0.19 0.47 2.04; Ir(s) -2.92 0.80 0.06; O(l) -4.42 -0.09 1.14; O(l) -0.23 -2.35 1.26; O(l) -3.05 -2.47 1.25"}}, "notes": ["Ir(EtCp)(chd)* is bound differently on the clean face (C to 1 Ir), so the two faces' values are of unlike states.", "In RPBE the reactant lies above the free molecule at this structure, so barriers and rates from that state mean little there."], "doubts": ["The barrier to getting through the layer from the gas has no estimate here, and may be what limits this step.", "Some of these results are doubtful; see the notes after them."], "notes_on_the_results": {"doubts": ["Ir(EtCp)(chd)* has no bond to the surface, but a Bader charge of +0.50 e in rev-vdW-DF2. The energy of such a transfer of charge depends on the cell's area, and these functionals tend to overstate it.", "In rev-vdW-DF2 1 of 5 starts of Ir(EtCp)(chd)* didn't stay as they were. The lowest of those became IrH(cyclo[CCHCH2CH2CHCH])(EtCp)*, 0.23 eV below the given state, which may be short-lived."]}, "run_times": ["a search for a fragment's layers with the learned potential PET-MAD (179 atoms): 2,130 s on 16 vCPUs (AMD EPYC).", "anneals by molecular dynamics, and relaxations with a learned potential, and not DFT (162 atoms): 146 s on one shared H100.", "relaxations with a learned potential, and not DFT (162 atoms): 1 s on one shared H100.", "rev-vdW-DF2 relaxation of a slab in our DFT code, 4 runs (162 atoms): 179 to 242 s each on 16 vCPUs (AMD EPYC).", "a run of our DFT code that needed more memory, 3 runs (162 to 193 atoms): 199 to 533 s each on 16 vCPUs (AMD EPYC).", "rev-vdW-DF2 single point on a slab in our DFT code, with a search for lower electronic states, 2 runs (162 atoms): 723 to 805 s each on 32 vCPUs (AMD EPYC, Intel Xeon).", "a search for a fragment's poses with the learned potential PET-MAD (181 atoms): 1,815 s on 16 vCPUs (AMD EPYC).", "a search for a step's saddles with the learned potential PET-MAD, 2 runs (181 to 193 atoms): 3,012 to 3,578 s each on 16 vCPUs (AMD EPYC).", "a search for a fragment's poses among spectators with the learned potential PET-MAD (193 atoms): 830 s on 16 vCPUs (Intel Xeon).", "rev-vdW-DF2 search for a saddle and its ends in our DFT code, with the learned potential PET-MAD choosing the steps (193 atoms): 6,695 s on 16 vCPUs (Intel Xeon).", "r²SCAN+rVV10 single point on a slab in our DFT code, with a search for lower electronic states, 2 runs (162 to 193 atoms): 968 to 1,795 s each on 16 vCPUs (AMD EPYC, Intel Xeon).", "optB88-vdW single point on a slab in our DFT code, with a search for lower electronic states, 2 runs (162 to 193 atoms): 267 to 284 s each on 16 vCPUs (AMD EPYC).", "RPBE single point on a slab in our DFT code, with a search for lower electronic states, 2 runs (162 to 193 atoms): 201 to 315 s each on 16 vCPUs (AMD EPYC).", "rev-vdW-DF2 single point on a slab in our DFT code, with a search for lower electronic states (162 atoms): 91 s on 16 vCPUs (AMD EPYC).", "a run of our DFT code that needed more memory (193 atoms): 1,486 s on 32 vCPUs (Intel Xeon).", "rev-vdW-DF2 single point on a slab in our DFT code, with a search for lower electronic states (193 atoms): 1,541 s on 60 vCPUs (Intel Xeon).", "rev-vdW-DF2 force constants of an adsorbate by finite differences in our DFT code, 6 runs (193 atoms): 2,301 to 6,152 s each on 16 vCPUs (AMD EPYC, Intel Xeon)."]}